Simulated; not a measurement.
{"formula": "Zr3Zn2Al3", "space_group": "Cmcm", "property": "plasma frequency and Fermi velocity", "method": {"name": "r²SCAN", "program": "The DFT code and BoltzTraP2 26.3.1", "known_error": "In our tests on 28 metals, its plasma frequencies missed the measured ones by 13% in the median and were mostly too high, most of all in the magnets Fe and FeSn, at 1.7 and 2.6 times the measured."}, "notes": ["BoltzTraP2 interpolated the bands from 947 irreducible k-points. The sums over the Fermi surface are at 300 K, without spin–orbit coupling. The plasma frequency is Drude's, unscreened. All electrons are taken to have one mean free path λ, which isn't calculated. Correlations that make electrons heavier are left out."], "structure": {"cell": {"a": 4.08, "b": 10.162, "c": 13.956}, "sites": [["Zr", "4c", 0, 0.1458, 0.25], ["Zr", "8f", 0, 0.4262, 0.1143], ["Zn", "8f", 0, 0.2856, 0.6076], ["Al", "4c", 0, 0.8654, 0.25], ["Al", "8f", 0, 0.1182, 0.0389]], "relaxed_in": "r²SCAN", "starting_structure": "a calculated one from the Alexandria database"}, "values": {"plasma_frequency_eV": 2.67, "rms_fermi_velocity_1e5_m_per_s": 3.66, "resistivity_times_mean_free_path_1e-16_ohm_m2": 26.6, "lowest_plasma_frequency_eV": 2.48, "highest_plasma_frequency_eV": 2.99, "resistivity_times_mean_free_path_along_best_axis_1e-16_ohm_m2": 23.0, "resistivity_times_mean_free_path_along_worst_axis_1e-16_ohm_m2": 29.4}, "ground_state": {"method": "r²SCAN", "program": "dft", "energy_above_hull_meV_per_atom": 39, "magnetic_order": "none"}, "notes_on_the_results": {"notes": ["The plasma frequency is 2.99 eV along c, 2.49 along a and 2.48 along b, with a root mean square of 2.67. On their own k-mesh, these sums have 0.37 states per eV and atom at the Fermi level.", "The resistivity times λ is 23.0 × 10⁻¹⁶ Ω m² along c, 28.2 along a and 29.4 along b, with a harmonic mean of 26.6."]}, "run_times": {"this_property": ["r²SCAN single point with band energies, 7 runs (16 atoms, 160 k-points): from 12 s (bands at 60 k-points) to 43 s (bands at 947 k-points) on 16 vCPUs (AMD EPYC), summing to 3.0 min.", "BoltzTraP2, band interpolation and Boltzmann transport, 4 runs (16 atoms): from 3 s (10 bands, 60 irreducible k-points) to 7 s (12 bands, 947 irreducible k-points) on 4 vCPUs (AMD EPYC), summing to 17 s.", "Together these used 49 vCPU-minutes."]}}